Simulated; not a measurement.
{"formula": "Ca5Pt2Sn5", "space_group": "C2/m", "property": "Mössbauer parameters", "of": {"nucleus": "119Sn"}, "method": {"name": "r²SCAN", "program": "dft", "known_error": "In our tests its isomer shifts missed 27 measured ones by 0.12 mm/s on average, and its splittings were typically a quarter off, and too large for tin(II)."}, "notes": ["The parameters are for atoms at rest. Velocities are for the γ ray of 23.87 keV. The splitting has the sign of eQVzz, for the excited level's tabulated quadrupole moment Q of −132 mb (Stone, IAEA, INDC(NDS)-0833, 2021). A site's number counts its element's sites in the structure's order.", "The isomer shift is against CaSnO₃ or SnO₂, from the density at the nucleus by a straight line that is fitted to the measured shifts of 27 sites. How well it ranks similar crystals hasn't been tested.", "Spin–orbit coupling is left out, which can move the gradients at and beside Pt and Sn. In our tests it moved some heavy elements' by next to nothing, and Bi's in Bi₂Se₃ by over half."], "structure": {"cell": {"a": 16.326, "b": 4.735, "c": 10.245, "beta": 128.79}, "sites": [["Ca", "2a", 0, 0, 0], ["Ca", "4i", 0.1399, 0, 0.8442], ["Ca", "4i", 0.1581, 0, 0.4907], ["Pt", "4i", 0.3417, 0, 0.9038], ["Sn", "2d", 0, 0.5, 0.5], ["Sn", "4i", 0.2498, 0, 0.2506], ["Sn", "4i", 0.4728, 0, 0.7772]], "relaxed_in": "r²SCAN", "starting_structure": "a calculated one from the Alexandria database"}, "values": {"sites": {"Sn1": {"isomer_shift_mm_per_s": 2.16, "quadrupole_splitting_mm_per_s": 1.38, "Vzz_1e21_V_per_m2": -16.6, "asymmetry": 0.22, "Vzz_axis": "along b"}, "Sn2": {"isomer_shift_mm_per_s": 1.94, "quadrupole_splitting_mm_per_s": -1.63, "Vzz_1e21_V_per_m2": 19.7, "asymmetry": 0.09, "Vzz_axis": "at 72° to its shortest bond (to Pt)"}, "Sn3": {"isomer_shift_mm_per_s": 2.09, "quadrupole_splitting_mm_per_s": -2.12, "Vzz_1e21_V_per_m2": 23.4, "asymmetry": 0.75, "Vzz_axis": "at 90° to its shortest bond (to Pt)"}}, "mean_isomer_shift_mm_per_s": 2.04}, "ground_state": {"method": "r²SCAN", "program": "dft", "energy_above_hull_meV_per_atom": 104, "magnetic_order": "none"}, "notes_on_the_results": {"notes": ["By Löwdin's projections, Sn1's valence shell holds 1.49 s and 2.85 p electrons, of which the p orbital along the axis of Vzz holds 1.19 electrons, and the two across it 0.83 each on average; Sn2's valence shell holds 1.45 s and 3.09 p electrons, of which the p orbital along the axis of Vzz holds 0.87 electrons, and the two across it 1.11 each on average; Sn3's valence shell holds 1.47 s and 3.05 p electrons, of which the p orbital along the axis of Vzz holds 0.84 electrons, and the two across it 1.11 each on average. These counts move charge from anions to cations, so they compare only between sites with like neighbours, and to about 0.03 electron. In our tests such counts followed large changes of a gradient, but not always those of about 10%. In a few test crystals an s electron was worth about +3.6 mm/s of shift, and a p electron −0.4."]}, "run_times": {"this_property": ["r²SCAN single point with electric field gradients, 2 runs (12 atoms): 10 s (288 k-points) and 16 s (640 k-points) on 16 vCPUs (AMD EPYC).", "r²SCAN single point (12 atoms, 288 k-points): 11 s on 16 vCPUs (AMD EPYC).", "Together these used 9.9 vCPU-minutes."]}}